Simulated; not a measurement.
{"formula": "KCuPuSe3", "space_group": "Cmcm", "property": "magnetic ordering temperature, exchange couplings and magnons", "method": {"name": "r²SCAN+rVV10 fit to collinear orders' energies, with a classical Monte Carlo", "program": "The DFT code and UppASD 6.0.2", "known_error": "Our tests had too few crystals with such spins to give its error."}, "notes": ["These values belong to the calculated collinear order, which may well not be the real one, and another order would have others.", "The couplings are from the energies of collinear orders, with the relaxed crystal held. 12 runs were made, in cells of up to 24 atoms. The k-meshes have 32 to 81 points.", "The Curie–Weiss temperature is much rougher than an ordering temperature, and can have the wrong sign where couplings compete.", "With the same couplings, quantum spins S would have mean-field and Curie–Weiss temperatures (S + 1)/S times as large as these classical ones.", "The remaining notes are on the crystal's structure and ground state.", "A partly filled 5f shell has several states in r²SCAN, and a calculation can end in one that is up to 0.1 eV per atom above the lowest, with another gap and another ranking of the magnetic orders.", "r²SCAN puts the filled 5f levels of plutonium too high and the empty ones too low, so the real gap may be much wider than r²SCAN's.", "r²SCAN+rVV10 can choose the wrong magnetic order, or give one to a crystal that really has none."], "caution": "Some of these results are doubtful; see the notes after them.", "structure": {"cell": {"a": 4.118, "b": 14.148, "c": 10.646}, "sites": [["K", "4c", 0, 0.2542, 0.25], ["Cu", "4c", 0, 0.534, 0.25], ["Pu", "4a", 0, 0, 0], ["Se", "4c", 0, 0.9345, 0.25], ["Se", "8f", 0, 0.3714, 0.562]], "relaxed_in": "r²SCAN+rVV10", "starting_structure": "a calculated one from the Open Quantum Materials Database"}, "values": {"neel_temperature_K": null}, "ground_state": {"method": "r²SCAN+rVV10", "program": "dft", "energy_above_hull_meV_per_atom": 0, "magnetic_order": "antiferromagnetic", "kind_of_order_is_decided_in_this_method": false}, "notes_on_the_results": {"notes": ["The fit is too poor for any of the figures below to be given as a value. Such a misfit comes from couplings of more than two spins, from orbitals that are filled differently in different orders, or from longer couplings than could be fitted.", "They are fitted to E = −Σ J e·e over pairs of unit vectors, so a positive J favours parallel spins. There are 4 couplings, out to 7.4 Å, which take in those of longer bonds. Of the couplings, 1 is too small to tell from none, and taken as none. The model lacks a coupling between spins two steps apart along a row of neighbours, at 8.2 Å, which no order in a merely doubled cell can show. The fit misses the energies by 30 meV per spin, where those energies span 210 meV per spin. The spins are Pu 4.0 μB, by the orders' net moments. Spin–orbit coupling is left out, and the functional describes the f moments of Pu badly, so what follows may be far from the truth.", "The chief couplings in meV, each with the first atom's number of such neighbours: Pu–Pu −33.7 (2 at 4.12 Å), +52.9 (2 at 5.32 Å), +21.4 (4 at 6.73 Å).", "All of one atom's couplings add up to: Pu +124 meV.", "In the model this order is stable against every small turn, so no spiral, canting or other order lies lower.", "In a classical Monte Carlo (UppASD) it orders at 171 K, against 480 K in mean field. In one direction its order has next to no stiffness, since its layers or chains are hardly coupled or since couplings cancel, and a lone layer or chain of such spins never quite orders. So the Monte Carlo's figure is only an estimate: the temperature at which the order spreads across the finite sample that was simulated, or across one of its layers. Whether and where the real crystal orders would depend on its anisotropy and on quantum fluctuations, which are left out. Couplings that oppose this order cancel 35% of those that favour it. The Monte Carlo's figure is sensitive to errors in that share. The Curie–Weiss temperature is +480 K for these classical spins.", "Magnons, by UppASD's linear spin-wave theory without anisotropy: their band is 191 meV wide, and a softer mode lies below the long waves, so no speed is given for them.", "The remaining notes are on the crystal's structure and ground state.", "The ground state's moments on plutonium are the spins alone, without the orbital moments that spin–orbit coupling brings. The real moments on plutonium, and their order, may be quite different, or they may vanish.", "The magnetic order is undecided, since the lowest states are too close to rank with confidence.", "The ground state's band edges weren't searched for again with spin–orbit coupling, so its gap with that may be too wide."]}, "run_times": {"this_property": ["r²SCAN+rVV10 single point, 11 runs (spin-polarised): from 3.5 min (12 atoms, 81 k-points) to 13 min (24 atoms, 36 k-points) on 16 vCPUs (Intel Xeon), summing to 95 min.", "r²SCAN+rVV10 single point (12 atoms, 81 k-points, spin-polarised): 7.3 min on 4 vCPUs (Intel Xeon).", "UppASD, classical Heisenberg Monte Carlo temperature scan with the model's ground state and spin waves (4 spins and 16 couplings per cell, supercells of some thousands of spins): 41 s on 16 vCPUs (AMD EPYC).", "Together these used 26 vCPU-hours."]}}